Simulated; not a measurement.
{"title": "The resistivity that dilute W adds to NiAl", "method": "Plane-wave PAW DFT in our DFT code, at 570 eV with a Fermi–Dirac smearing of 0.1 eV. In a small cell of 64 sites, r²SCAN relaxed each defect from one or more shaken starts with no symmetry, and the lowest end was searched for lower electronic and magnetic states in each functional but LAK, which is run without spin, and only where r²SCAN finds no moment. A moment that gains under 0.01 eV is dropped. That form, and up to two within 0.2 eV of it, were then relaxed with their symmetry held in a large cell of 216 sites at the crystal's own lattice, which chose between them. The resistivity is that of a lone defect in the infinite metal, to all orders in the large cell's self-consistent potential (on 4×4×4 k-points), and is averaged over its equivalent sites and orientations. One at.% is one defect for each 100 of the crystal's atoms. PBEsol, RPBE and LAK take the same structure, scaled to their own volume of the crystal. It's the cold, dilute limit, with no phonons, clusters or Kondo effect, and with no spin–orbit coupling unless that is named.", "our tests": "In our r²SCAN tests on about ten symmetric defects in six good metals, a denser mesh or a smearing of 0.04 eV changed the resistivity by at most 2%, and a cell of half the size by at most 4% (or 5% for one very weak scatterer). On 28 impurities' places, about twice as many fresh starts of the same kinds found nothing lower by more than about 0.01 eV, but other kinds of start often did. The functionals' spread is no bound on the error. Where H, B, C, N, O, F, P, S, Cl or Ar stands for a host atom, it was also searched from farther off that site. That found a lower form or pair at about one site in five, as their records say. Other guests had that search only in a few roomy hosts. About 600 of the searched sites also had a wider search in VASP, which led to a still lower form or pair at about 4% of them, so some of the rest probably have one too.", "lab check": "This method passed its lab check on elemental metals. The main method differed from the measured residual resistivities of 67 solutes and vacancies, in 12 elemental metals, by 30% on average, where our limit for passing is 35%. The 6 vacancies were off by a factor of 1.6 on average (5 too high), and the 12 solutes in cobalt by a factor of 1.6 on average (11 too low). The worst was a magnetic solute, too low by a factor of 4.9 in r²SCAN, but within a quarter in three other functionals. The main method differed from 6 less certain values, among them Ru's only two, by a factor of 2.3 on average. We found no measurement for Rh, Ir or a compound.", "host": {"formula": "NiAl", "structure": "CsCl type", "space group": "Pm-3m (221)", "a, b and c in r²SCAN, Å": [2.864, 2.864, 2.864]}, "defects": [{"defect": "W on the Ni site", "the added resistivity in the dilute limit, in µΩ·cm per at.%, as a mean over directions": {"r²SCAN": 14.5, "PBEsol": 14.7, "RPBE": 14.9, "LAK": 14.4}, "the methods' range, as % of their mean": 3, "that resistivity from the small cell, in r²SCAN": {"relaxed": 14.6, "with the host's atoms left on their sites": 13.4, "relaxed, with spin–orbit coupling": 14.8}, "the relaxed defect, in r²SCAN": {"nearest atoms' distances from it, Å (and those of their sites in the perfect crystal)": ["8 Al at 2.56 (2.48)", "6 Ni at 2.89 (2.86)"], "largest move of a host atom, Å": 0.08, "swelling of the crystal at a fixed number of sites, Å³, from the stress": 9.2, "Bader charge, e": -3.32, "host atoms' median Bader charges, e": {"Ni": -1.93, "Al": 1.94}}, "search": {"starts": 1}}, {"defect": "W on the Al site", "the added resistivity in the dilute limit, in µΩ·cm per at.%, as a mean over directions": {"r²SCAN": 14.3, "PBEsol": 14.9, "RPBE": 14.7, "LAK": 13.2}, "the methods' range, as % of their mean": 12, "that resistivity from the small cell, in r²SCAN": {"relaxed": 14.9, "with the host's atoms left on their sites": 14.9, "relaxed, with spin–orbit coupling": 14.8}, "the relaxed defect, in r²SCAN": {"nearest atoms' distances from it, Å (and those of their sites in the perfect crystal)": ["8 Ni at 2.48 (2.48)", "6 Al at 2.89 (2.86)"], "largest move of a host atom, Å": 0.02, "swelling of the crystal at a fixed number of sites, Å³, from the stress": 5.1, "Bader charge, e": 0.4, "host atoms' median Bader charges, e": {"Ni": -1.93, "Al": 1.94}}, "search": {"starts": 1}}], "where it sits": {"about": "Each place's energy over the lowest one's, in eV, with any host atom that it replaces returned to the crystal. Vibrations are left out, and this doesn't say how much dissolves. The energies depend on the host's chemical potentials, and are given at the two outer bounds, where one of its own point defects costs nothing. A compound that forms a second phase first can stop an eV or more short of either. A functional is left out if those defects lack it, or if in it they would form by themselves. A place that is lowest at both bounds is lowest at any composition, and otherwise these don't settle it.", "at the bound that is rich in Ni": {"on the Ni site": {"r²SCAN": 1.48, "PBEsol": 1.43, "RPBE": 1.2}, "on the Al site": {"r²SCAN": 0.0, "PBEsol": 0.0, "RPBE": 0.0}}, "at the bound that is rich in Al": {"on the Ni site": {"r²SCAN": 0.0, "PBEsol": 0.0, "RPBE": 0.0}, "on the Al site": {"r²SCAN": 0.57, "PBEsol": 0.57, "RPBE": 0.61}}, "halfway between those": {"on the Ni site": {"r²SCAN": 0.45, "PBEsol": 0.43, "RPBE": 0.29}, "on the Al site": {"r²SCAN": 0.0, "PBEsol": 0.0, "RPBE": 0.0}}}, "series": ["The resistivity of W in place of an atom in conductors for wiring", "The resistivity of foreign atoms on the Ni site of NiAl", "The resistivity of foreign atoms on the Al site of NiAl"], "structures, in r²SCAN": {"crystal": {"primitive vectors, Å": [[2.864, 0.0, 0.0], [0.0, 2.864, 0.0], [0.0, 0.0, 2.864]], "atoms, Å": ["Ni 0 0 0", "Al 1.432 1.432 1.432"], "supercell, in primitive vectors": [[3, 3, 3], [-3, 3, -3], [-3, -3, 3]]}, "W on the Ni site": {"place in the crystal, Å": [0.0, 0.0, 0.0], "nearest atoms, from there": ["W 0 0 0", "Al 1.475 -1.475 -1.475", "Al -1.475 1.475 1.475", "Al 1.475 1.475 1.475", "Al 1.475 1.475 -1.475", "Al 1.475 -1.475 1.475", "Al -1.475 -1.475 -1.475", "Al -1.475 -1.475 1.475", "Al -1.475 1.475 -1.475", "Ni 2.892 0 0", "Ni -2.892 0 0", "Ni 0 0 2.892", "Ni 0 0 -2.892", "Ni 0 2.892 0", "Ni 0 -2.892 0", "Ni 0 2.895 -2.895", "Ni 0 -2.895 2.895", "Ni 0 -2.895 -2.895", "Ni 2.895 2.895 0", "Ni 2.895 -2.895 0", "Ni 2.895 0 2.895", "Ni 2.895 0 -2.895", "Ni -2.895 0 2.895", "Ni -2.895 2.895 0", "Ni 0 2.895 2.895", "Ni -2.895 -2.895 0", "Ni -2.895 0 -2.895"]}, "W on the Al site": {"place in the crystal, Å": [1.432, 1.432, 1.432], "nearest atoms, from there": ["W 0 0 0", "Ni 1.432 -1.432 -1.432", "Ni 1.432 1.432 -1.432", "Ni 1.432 -1.432 1.432", "Ni -1.432 -1.432 -1.432", "Ni -1.432 -1.432 1.432", "Ni -1.432 1.432 -1.432", "Ni -1.432 1.432 1.432", "Ni 1.432 1.432 1.432", "Al 2.889 0 0", "Al -2.889 0 0", "Al 0 0 2.889", "Al 0 0 -2.889", "Al 0 2.889 0", "Al 0 -2.889 0", "Al 0 2.87 -2.87", "Al 0 -2.87 2.87", "Al 0 -2.87 -2.87", "Al 2.87 2.87 0", "Al 2.87 -2.87 0", "Al 2.87 0 2.87", "Al 2.87 0 -2.87", "Al -2.87 0 2.87", "Al -2.87 2.87 0", "Al 0 2.87 2.87", "Al -2.87 -2.87 0", "Al -2.87 0 -2.87"]}}, "run_times": ["r²SCAN relaxation of the perfect crystal in our DFT code (2 atoms): 6 s on 8 vCPUs (AMD EPYC).", "r²SCAN relaxations from several starts, without symmetry, in our DFT code, 2 runs (64 atoms): 287 to 322 s each on 16 vCPUs (AMD EPYC).", "r²SCAN search for lower electronic states in our DFT code, 2 runs (64 atoms): 291 to 308 s each on 16 vCPUs (AMD EPYC).", "PBEsol stresses of the perfect crystal, for its volume, in our DFT code (2 atoms): 8 s on 8 vCPUs (AMD EPYC).", "PBEsol search for lower electronic states in our DFT code, 2 runs (64 atoms): 79 to 104 s each on 16 vCPUs (AMD EPYC).", "RPBE stresses of the perfect crystal, for its volume, in our DFT code (2 atoms): 9 s on 8 vCPUs (AMD EPYC).", "RPBE search for lower electronic states in our DFT code, 2 runs (64 atoms): 72 to 78 s each on 16 vCPUs (AMD EPYC).", "r²SCAN relaxation in our DFT code, 2 runs (216 atoms): 52 to 56 s each on 16 vCPUs (AMD EPYC).", "r²SCAN residual resistivity in our DFT code, 6 runs (64 to 216 atoms): 25 to 210 s each on 16 vCPUs (AMD EPYC).", "PBEsol residual resistivity in our DFT code, 2 runs (216 atoms): 128 to 154 s each on 16 vCPUs (AMD EPYC).", "RPBE residual resistivity in our DFT code, 2 runs (216 atoms): 177 to 286 s each on 16 vCPUs (AMD EPYC).", "LAK stresses of the perfect crystal, for its volume, in our DFT code (2 atoms): 10 s on 8 vCPUs (AMD EPYC).", "LAK residual resistivity in our DFT code, 2 runs (216 atoms): 221 to 235 s each on 16 vCPUs (AMD EPYC).", "r²SCAN+SOC residual resistivity in our DFT code, 2 runs (64 atoms): 129 to 137 s each on 16 vCPUs (AMD EPYC).", "r²SCAN single point on the perfect supercell in our DFT code, 2 runs (64 to 216 atoms): 8 to 26 s each on 16 vCPUs (AMD EPYC).", "PBEsol single point on the perfect supercell in our DFT code (216 atoms): 20 s on 16 vCPUs (AMD EPYC).", "RPBE single point on the perfect supercell in our DFT code (216 atoms): 25 s on 16 vCPUs (AMD EPYC).", "r²SCAN stresses of the perfect crystal, for its volume, in our DFT code (2 atoms): 9 s on 8 vCPUs (AMD EPYC)."]}